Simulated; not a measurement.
{"formula": "Bi2FeGaO6", "space_group": "Cm", "property": "magnetocrystalline anisotropy and orbital moments", "method": {"name": "r²SCAN with spin–orbit coupling, in the projected form, by second variation", "program": "dft", "known_error": "On insulators with first-row d³ or high-spin d⁵ ions in our tests, it missed the measured anisotropy by up to 0.35 meV per magnetic atom. On eight of those in the DFT code, second variation missed by up to 0.13 meV, which was half of that crystal's measured value, and gave the wrong sign for one with a tiny anisotropy. r²SCAN has no unique form for spins that can tilt. On 60 random magnets with small cells, in the DFT code but with older PAW data and coarser k-meshes, the spin–orbit part in its multicollinear form, which we trust less, differed from the projected form's by a median of 21%, and had the other sign for 6. In the projected form, second variation came within 10% of self-consistent runs for 56 of the 58 of those that had both."}, "notes": ["With so heavy an element, second variation can be a third off a self-consistent result.", "The anisotropy is for 0 K, and includes the dipolar energy. We haven't tested the orbital moments against measurements.", "An element's sites are numbered as they come in the structure.", "The remaining notes are on the crystal's structure and ground state.", "In our tests on oxides, the gap in r²SCAN with a U missed measured ones by 0.5 eV on average, and was about as often too wide as too narrow.", "With spin–orbit coupling a gap in r²SCAN+U is usually too narrow, so it needn't be nearer the real one than the gap without.", "r²SCAN+U can choose the wrong magnetic order, or give one to a crystal that really has none."], "values": {"anisotropy_constant_MJ_per_m3": 0.039, "anisotropy_energy_meV_per_magnetic_atom": 0.032, "easy_axis": "b", "hard_axis": "[301]", "direction_is_clear_of_the_known_error": false, "orbital_moments_μB": {"spins along b": {"Fe": 0.018, "O5": -0.003}, "spins along [−0.03 0 1]": {"Fe": 0.019, "O5": 0.0}}}, "structure": {"cell": {"a": 9.554, "b": 7.333, "c": 3.809, "beta": 93.58}, "sites": [["Bi", "4b", 0, 0.2497, 0], ["Fe", "2a", 0.285, 0, 0.4309], ["Ga", "2a", 0.7839, 0, 0.4304], ["O", "2a", 0.092, 0, 0.3791], ["O", "2a", 0.3503, 0, 0.9337], ["O", "2a", 0.5923, 0, 0.3797], ["O", "2a", 0.8481, 0, 0.93], ["O", "4b", 0.3571, 0.2542, 0.4254]], "relaxed_in": "r²SCAN+U (U = 2.5 eV on Fe)", "starting_structure": "a calculated one from the Alexandria database"}, "ground_state": {"method": "r²SCAN+U", "program": "dft", "energy_above_hull_meV_per_atom": 21, "magnetic_order": "antiferromagnetic"}, "notes_on_the_results": {"notes": ["In the calculated order, spins are opposed in all of the Fe–Fe pairs at 3.81 Å. The real crystal's pattern can be another.", "Spin–orbit coupling is added to the collinear state by second variation. In r²SCAN the spin moments within atomic spheres are Fe ±3.66, O1 ±0.24, O5 ±0.09 μB. This calculation leaves out the U, so its moments and gap differ from the ground state's. Without spin–orbit coupling, and on a rough k-mesh, the gap is about 2.2 eV.", "The easiest direction comes out as b. Spins along [−0.03 0 1] cost 0.032 meV per magnetic atom more, and along [301], the hardest, 0.615. The barrier between the first two is K = 0.039 MJ/m³, to within about 0.003 from the k-points and their smearing. K is less than semilocal functionals usually miss by in an insulator, so which direction is easier isn't settled.", "In meV per magnetic atom, the energy along [−0.03 0 1] less that along b is made of −0.025 from spin–orbit coupling in second variation and +0.057 from the dipolar fields between the atoms (without a sample's shape). Half the change in each element's spin–orbit energy is Bi −0.047, Fe +0.003, Ga +0.010, O +0.003. That splits what two elements cause together equally between them, and would add up to the first part if second order were exact.", "Orbital moments are means over a site's atoms, projected on orthogonalised (Löwdin) atomic orbitals, in second variation, and positive where parallel to the atom's spin.", "The dipolar part is summed over the spin density of the run without spin–orbit coupling. It leaves out each atom's field on itself, taking an atom to be all the points that lie nearest to it. With touching spheres as the atoms, it would be +0.059 meV per magnetic atom, in place of +0.057.", "In its projected form, r²SCAN sees the spin density only along the direction that is being tested, so a tilt of the spins away from that direction has no exchange field.", "The finest k-mesh has 288 points, with a smearing of 0.05 eV. The directions are compared by their free energies at that smearing. The PAW data and the cutoff, of 594 eV, are the defaults of the DFT code."]}, "run_times": {"this_property": ["r²SCAN single point (20 atoms, 36 k-points, spin-polarised): 31 s on 4 vCPUs (Intel Xeon).", "NumPy and SciPy, dipolar sum over the spin density: 14 s on 4 vCPUs (Intel Xeon).", "r²SCAN single point with force-theorem magnetic anisotropy, continued from the converged state (20 atoms, 36 k-points, 288-point k-mesh for the non-self-consistent bands, spin-polarised): 6.6 min on 4 vCPUs (Intel Xeon).", "Together these used 30 vCPU-minutes."]}}